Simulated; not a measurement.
{"material": "amorphous SiO₂/largely crystalline HfO₂ with an oxide layer of 50% Ge and 50% La", "family": "dipole layers between amorphous silica and largely crystalline hafnia", "design": {"dopant": "Ge", "codopant": "La", "share": 50}, "added_cations_1e14_per_cm2": {"Ge": 3.63, "La": 3.63}, "method": "Learned potentials made this structure. NEP89 quenched the two films, and PET-MAD relaxed them, and then, with every mass set to 25 u, melted the middle of the stack at 5000 K, held it at 3200 K for 4.5 ps, cooled it to 1400 K in 9 ps and then to 100 K, and relaxed it. r²SCAN at 500 eV (PAW, Γ point, dipole correction) then relaxed it for up to 12 steps, towards 0.12 eV/Å. Atoms tagged 0 stayed where the potentials put them, and those tagged 2 moved as one body. The undoped stacks' and crystalline oxides' values were calculated beforehand in the DFT code, with the same PAW files. A threshold shift is the vacuum step of a blank, which is the same stack with a layer of HfO₂, less this stack's.", "check_against_measurements": "This method missed its check: for six elements, differences between mean shifts were 0.32 V off, where 0.25 was allowed and predicting no change gives 0.44. That supports a large change's direction, and not its size. The other quantities are unchecked. No measured shift was compared for Ge.", "limits": "There is no silicon channel, gate metal or fixed charge, and the layer was put at the interface by hand. The potentials have no explicit long-range electrostatics. PET-MAD's energies favour large dipoles more than r²SCAN's do, so it probably exaggerates differences between layers. The slab's free faces can set its gap. The melt's height is fixed by an assumed volume for each oxide, which the added thickness mostly repeats.", "note": "This is one small glass. Its step scatters from glass to glass by 0.6 to 1.2 V, depending on the layer, so only the mean of many is a prediction. A state's shares are as the DFT code divides it among the atoms, and another division would give other shares.", "zero_of_the_shifts": "The blank only adds HfO₂ to HfO₂, which should shift nothing, yet its vacuum step lies 0.26 ± 0.05 V from that of the stack with no layer, for an unknown cause. So the zero of these shifts is unsure by about that much, and those from the blank were mostly more negative than the measured ones.", "threshold_shift_of_all_cells_V": {"mean": -0.325, "standard_error": 0.071, "cells": 128, "mean_from_the_stack_with_no_layer": -0.06}, "r2SCAN": {"vacuum_step_hafnia_less_silica_eV": -2.028, "slab_gap_eV": 3.841, "highest_filled_state_shares": {"Si": 0.04, "O": 0.92, "Hf": 0.0, "La": 0.04, "Ge": 0.0}, "lowest_empty_state_shares": {"Si": 0.03, "O": 0.58, "Hf": 0.1, "La": 0.03, "Ge": 0.27}, "threshold_shift_V": 0.187, "largest_force_left_eV_per_angstrom": 0.056, "dopants": {"Ge": {"effective_coordination_number": 4.35, "oxygen_bond_angstrom": 1.792, "share_of_its_oxygens_on_Si": 0.31, "share_of_its_oxygens_on_Hf": 0.62}, "La": {"effective_coordination_number": 4.8, "oxygen_bond_angstrom": 2.386, "share_of_its_oxygens_on_Si": 0.47, "share_of_its_oxygens_on_Hf": 0.53}}, "Si_O_Si_bridges": 40, "oxygens_on_one_Si": 16, "O_O_bonds": 0}, "structure_from_the_learned_potentials": {"cell_angstrom": [10.5, 10.5, 29.0], "elements": "Si O O O O Si Si O O O Si O Si O O Si Si O Si Si O O O O O O O Si O O Si O O O O O O O Si O Si Si O O Si O Si O O O O Si O O O O Si O O O Si O O Si O O Si O O Si Si Si O O O O Hf O O Hf Hf O O O O O Hf O O O O O Hf O O O Hf O O O O O O Hf O O Hf Hf Hf O O O O O Hf O O Hf Hf Hf O O Hf O O Hf O O O O Hf Hf O O Hf O Hf O Hf Hf O Hf Hf O O La O O O O La O O La O O Ge O O La Ge O Ge O O Ge", "tags": "1111101001001000110101010100110100111100100110101001001000011110010110111121112112111211121211222122111121221212211111122222212121221122221222221111111111111111111111", "positions_angstrom": [[10.198, 8.064, 12.01], [9.386, 8.84, 13.153], [4.645, 8.028, 12.29], [0.587, 0.748, 12.334], [0.831, 4.232, 12.11], [1.683, 9.349, 5.764], [9.301, 6.67, 9.539], [3.358, 4.165, 8.36], [4.925, 0.256, 5.522], [9.542, 5.363, 10.444], [9.61, 0.079, 5.949], [5.833, 0.377, 7.989], [4.113, 1.539, 11.181], [0.012, 7.313, 8.641], [5.95, 8.423, 5.193], [5.747, 9.278, 8.259], [8.381, 2.391, 9.881], [4.53, 2.804, 12.129], [7.364, 8.308, 6.037], [6.927, 0.427, 11.572], [2.105, 6.207, 7.608], [0.261, 6.692, 12.71], [8.967, 1.576, 5.771], [5.497, 0.75, 10.92], [4.511, 8.769, 7.313], [5.469, 8.794, 9.751], [7.072, 8.589, 7.62], [4.584, 9.181, 5.719], [9.937, 2.856, 10.231], [2.987, 0.399, 11.551], [1.116, 0.447, 8.07], [8.122, 0.921, 10.596], [8.209, 4.13, 6.461], [3.106, 8.949, 5.041], [2.241, 1.493, 14.282], [5.154, 5.883, 13.893], [7.256, 3.406, 10.414], [6.877, 9.272, 11.825], [8.014, 2.541, 6.693], [8.266, 6.064, 8.361], [0.945, 0.573, 13.903], [0.682, 6.831, 7.236], [0.907, 7.991, 6.158], [1.039, 8.85, 11.468], [5.867, 8.11, 11.167], [1.533, 2.036, 8.055], [1.312, 5.505, 13.011], [8.243, 2.182, 8.265], [1.393, 4.788, 9.684], [2.145, 10.183, 7.076], [6.48, 2.259, 6.285], [1.461, 10.395, 11.215], [10.131, 0.107, 7.506], [10.202, 5.732, 6.58], [7.065, 0.991, 13.09], [7.892, 6.78, 5.868], [8.597, 5.654, 6.812], [3.987, 2.076, 7.095], [8.492, 9.428, 5.629], [2.518, 2.52, 16.779], [0.188, 4.251, 10.607], [3.765, 6.198, 9.819], [9.183, 7.797, 10.719], [5.31, 1.259, 6.726], [0.48, 10.253, 5.07], [3.638, 2.114, 9.735], [3.064, 2.584, 8.293], [1.18, 0.096, 9.64], [6.455, 6.641, 11.025], [2.675, 5.5, 8.928], [4.044, 6.901, 13.288], [10.296, 7.236, 16.68], [1.508, 9.525, 14.064], [7.288, 2.781, 20.366], [1.927, 9.307, 22.145], [0.144, 2.692, 19.768], [3.576, 9.841, 18.528], [10.272, 3.746, 16.593], [8.926, 9.307, 22.143], [5.448, 6.296, 15.955], [4.021, 4.517, 18.44], [3.677, 8.981, 23.958], [3.694, 0.267, 20.314], [3.107, 10.02, 16.299], [2.04, 5.014, 18.264], [1.923, 1.334, 21.943], [9.118, 1.66, 16.407], [0.141, 5.358, 20.381], [3.715, 5.793, 20.105], [5.426, 4.056, 22.143], [7.195, 5.348, 20.247], [8.927, 4.059, 22.147], [5.708, 6.926, 19.844], [4.866, 1.637, 15.334], [3.676, 1.288, 23.898], [0.175, 6.54, 23.908], [3.678, 10.42, 22.427], [5.456, 5.98, 18.104], [7.177, 6.539, 23.903], [1.928, 4.059, 22.142], [7.513, 7.794, 19.454], [9.642, 8.65, 17.118], [5.719, 3.348, 18.503], [5.479, 1.651, 19.841], [0.179, 3.729, 23.957], [1.295, 7.548, 16.067], [5.426, 7.835, 23.533], [0.175, 10.422, 22.428], [9.056, 6.48, 19.698], [7.175, 3.729, 23.959], [0.124, 0.177, 20.379], [0.176, 8.983, 23.956], [8.924, 1.335, 21.947], [1.777, 0.412, 18.44], [1.699, 4.304, 16.353], [8.307, 5.129, 18.055], [6.941, 5.1, 15.762], [0.299, 9.467, 18.761], [8.977, 1.565, 19.843], [8.926, 7.835, 23.534], [8.928, 6.586, 21.949], [3.678, 6.539, 23.905], [5.426, 2.584, 23.533], [5.424, 1.334, 21.947], [0.176, 1.289, 23.9], [1.83, 1.776, 19.932], [7.174, 8.98, 23.958], [8.264, 3.155, 15.308], [5.424, 6.582, 21.95], [7.118, 0.271, 20.144], [8.926, 2.584, 23.533], [1.925, 7.836, 23.537], [3.542, 2.84, 19.663], [6.336, 8.086, 16.03], [0.177, 5.174, 22.434], [5.427, 9.306, 22.141], [3.677, 5.173, 22.432], [7.177, 1.288, 23.904], [1.636, 6.51, 19.655], [7.177, 5.171, 22.432], [1.925, 6.586, 21.952], [1.926, 2.584, 23.529], [7.178, 10.422, 22.43], [3.676, 3.73, 23.957], [7.659, 0.422, 15.998], [6.136, 2.935, 14.112], [2.137, 8.319, 18.735], [5.154, 0.576, 18.157], [10.427, 7.971, 20.045], [3.828, 4.935, 16.41], [5.407, 4.705, 10.502], [0.033, 6.468, 18.086], [9.398, 6.274, 15.728], [7.606, 9.364, 14.281], [10.292, 0.852, 14.984], [1.429, 5.002, 14.54], [7.336, 3.91, 18.966], [3.656, 7.685, 14.734], [4.957, 8.506, 18.98], [7.077, 9.572, 17.893], [2.347, 8.702, 15.295], [8.246, 2.564, 18.118], [3.239, 1.336, 15.703], [9.379, 0.39, 18.171], [2.802, 6.104, 12.636], [8.677, 4.694, 16.244]]}, "structure_after_r2SCAN": {"cell_angstrom": [10.5, 10.5, 29.0], "elements": "Si O O O O Si Si O O O Si O Si O O Si Si O Si Si O O O O O O O Si O O Si O O O O O O O Si O Si Si O O Si O Si O O O O Si O O O O Si O O O Si O O Si O O Si O O Si Si Si O O O O Hf O O Hf Hf O O O O O Hf O O O O O Hf O O O Hf O O O O O O Hf O O Hf Hf Hf O O O O O Hf O O Hf Hf Hf O O Hf O O Hf O O O O Hf Hf O O Hf O Hf O Hf Hf O Hf Hf O O La O O O O La O O La O O Ge O O La Ge O Ge O O Ge", "tags": "1111101001001000110101010100110100111100100110101001001000011110010110111121112112111211121211222122111121221212211111122222212121221122221222221111111111111111111111", "positions_angstrom": [[10.154, 8.071, 11.974], [9.361, 8.876, 13.104], [4.587, 8.013, 12.226], [0.523, 0.754, 12.251], [0.783, 4.214, 12.074], [1.683, 9.349, 5.764], [9.295, 6.672, 9.525], [3.358, 4.165, 8.36], [4.925, 0.256, 5.522], [9.533, 5.358, 10.42], [9.61, 0.079, 5.949], [5.833, 0.377, 7.989], [4.086, 1.5, 11.159], [0.012, 7.313, 8.641], [5.95, 8.423, 5.193], [5.747, 9.278, 8.259], [8.366, 2.356, 9.878], [4.493, 2.766, 12.101], [7.364, 8.308, 6.037], [6.895, 0.39, 11.52], [2.105, 6.207, 7.608], [0.164, 6.686, 12.673], [8.967, 1.576, 5.771], [5.463, 0.71, 10.876], [4.511, 8.769, 7.313], [5.45, 8.764, 9.732], [7.072, 8.589, 7.62], [4.584, 9.181, 5.719], [9.915, 2.834, 10.213], [2.962, 0.372, 11.556], [1.116, 0.447, 8.07], [8.101, 0.866, 10.55], [8.209, 4.13, 6.461], [3.106, 8.949, 5.041], [2.13, 1.537, 14.201], [5.041, 5.869, 13.817], [7.241, 3.351, 10.451], [6.844, 9.237, 11.793], [8.014, 2.541, 6.693], [8.266, 6.064, 8.361], [0.84, 0.606, 13.83], [0.682, 6.831, 7.236], [0.907, 7.991, 6.158], [1.018, 8.827, 11.454], [5.834, 8.074, 11.14], [1.533, 2.036, 8.055], [1.222, 5.507, 12.954], [8.243, 2.182, 8.265], [1.382, 4.774, 9.657], [2.145, 10.183, 7.076], [6.48, 2.259, 6.285], [1.438, 10.371, 11.196], [10.131, 0.107, 7.506], [10.202, 5.732, 6.58], [7.019, 0.962, 13.03], [7.892, 6.78, 5.868], [8.597, 5.654, 6.812], [3.987, 2.076, 7.095], [8.492, 9.428, 5.629], [2.393, 2.535, 16.705], [0.166, 4.234, 10.564], [3.755, 6.188, 9.838], [9.145, 7.806, 10.688], [5.31, 1.259, 6.726], [0.48, 10.253, 5.07], [3.619, 2.097, 9.727], [3.064, 2.584, 8.293], [1.186, 0.066, 9.624], [6.437, 6.609, 11.023], [2.675, 5.5, 8.928], [3.948, 6.9, 13.212], [10.158, 7.278, 16.535], [1.389, 9.562, 14.008], [7.101, 2.847, 20.252], [1.719, 9.388, 22.009], [-0.056, 2.744, 19.614], [3.381, 9.89, 18.408], [10.126, 3.787, 16.539], [8.718, 9.388, 22.007], [5.316, 6.304, 15.863], [3.834, 4.58, 18.342], [3.47, 9.061, 23.822], [3.478, 0.328, 20.187], [2.998, 10.036, 16.204], [1.851, 5.061, 18.165], [1.715, 1.415, 21.807], [8.977, 1.693, 16.297], [-0.06, 5.425, 20.253], [3.524, 5.856, 20.001], [5.218, 4.136, 22.008], [6.997, 5.409, 20.119], [8.719, 4.139, 22.011], [5.52, 6.999, 19.713], [4.75, 1.667, 15.255], [3.468, 1.368, 23.762], [-0.033, 6.621, 23.772], [3.47, 10.5, 22.291], [5.273, 6.038, 17.998], [6.969, 6.619, 23.767], [1.72, 4.139, 22.006], [7.324, 7.849, 19.314], [9.517, 8.712, 16.926], [5.528, 3.415, 18.392], [5.273, 1.722, 19.707], [-0.029, 3.81, 23.821], [1.182, 7.544, 15.958], [5.218, 7.915, 23.398], [-0.032, 10.502, 22.292], [8.86, 6.537, 19.557], [6.967, 3.81, 23.823], [-0.06, 0.237, 20.245], [-0.032, 9.063, 23.821], [8.716, 1.416, 21.811], [1.575, 0.46, 18.293], [1.557, 4.305, 16.27], [8.151, 5.17, 17.952], [6.802, 5.098, 15.698], [0.111, 9.51, 18.622], [8.778, 1.621, 19.712], [8.718, 7.916, 23.398], [8.72, 6.667, 21.813], [3.47, 6.619, 23.77], [5.218, 2.664, 23.397], [5.216, 1.414, 21.811], [-0.032, 1.369, 23.764], [1.626, 1.825, 19.782], [6.967, 9.061, 23.822], [8.177, 3.19, 15.178], [5.216, 6.662, 21.814], [6.911, 0.335, 20.026], [8.719, 2.664, 23.397], [1.718, 7.916, 23.401], [3.351, 2.895, 19.563], [6.211, 8.083, 15.946], [-0.031, 5.254, 22.298], [5.22, 9.386, 22.005], [3.469, 5.253, 22.296], [6.969, 1.368, 23.768], [1.442, 6.565, 19.526], [6.969, 5.251, 22.296], [1.717, 6.667, 21.816], [1.719, 2.664, 23.393], [6.97, 10.502, 22.294], [3.468, 3.81, 23.821], [7.526, 0.469, 15.869], [6.068, 2.924, 14.015], [1.954, 8.371, 18.625], [4.946, 0.648, 18.038], [10.232, 8.031, 19.913], [3.655, 4.982, 16.331], [5.394, 4.675, 10.457], [-0.148, 6.537, 17.963], [9.259, 6.299, 15.602], [7.548, 9.327, 14.221], [10.188, 0.912, 14.902], [1.308, 5.018, 14.482], [7.153, 3.964, 18.842], [3.55, 7.701, 14.646], [4.77, 8.566, 18.842], [6.873, 9.644, 17.777], [2.234, 8.71, 15.206], [8.035, 2.6, 17.987], [3.128, 1.362, 15.615], [9.167, 0.418, 18.062], [2.698, 6.119, 12.575], [8.548, 4.722, 16.145]]}, "run_times": ["melt and quench of 2 cells with the learned potential PET-MAD, 64 runs (166 atoms): 2,904 to 7,029 s each on 4 vCPUs (AMD EPYC, Intel Xeon).", "r²SCAN relaxation, 128 runs (166 atoms): 100 to 1,535 s each on 16 vCPUs (AMD EPYC, Intel Xeon).", "HSE06 single point, 4 runs (166 atoms): 404 to 807 s each on 16 vCPUs (AMD EPYC, Intel Xeon)."]}